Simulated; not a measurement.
{"step": "H2O* → OH* + H*", "covered_by": "CH2CHCH2*, 3 in the cell, or 3.0 a nm²", "face": "Rh(111)", "about": "Part of a network of reactions for the thermal atomic layer deposition of Rh on itself. The slab was cut from the crystal at rev-vdW-DF2's lattice (a = 3.811 Å), and is 6.6 Å thick, with its lowest 50% of atoms held. In rev-vdW-DF2's tests of this slab with Cl, CO and an adatom, a finer k-mesh than the energies' moved an energy of adsorption by up to 0.01 eV (0.6%), a wider cell (where the site was the same) by 0.04 eV (2.1%), and more held layers by 0.06 eV (3.0%), where the percentages are of those energies' mean size. The clean slab has no moment in rev-vdW-DF2, but r²SCAN+rVV10 has a magnetic state that is 3 meV an atom lower, which isn't used.", "method": "Plane-wave PAW DFT in our DFT code. rev-vdW-DF2 made the structures and vibrations, from starts that learned potentials proposed, and r²SCAN+rVV10, optB88-vdW and RPBE are single points on those structures. optB88-vdW is close kin to rev-vdW-DF2, so their agreement shows little. RPBE has no dispersion, so it binds large fragments too weakly, to the slab and to each other. A star marks what is adsorbed. Energies are electronic, with no zero-point energy unless they say so. PET-MAD ran with D3 dispersion. The slab is Rh64, with its lowest 32 atoms held, in a cell of 1.01 nm² by 22.5 Å, with a dipole correction. Its k-mesh is 2×2 shifted for structures and 3×3 shifted for energies, which are extrapolated from a Gaussian smearing of 0.2 eV. Each energy had a search for lower electronic states. rev-vdW-DF2's also tested for a magnet, and the other methods have spin only where it found one. In a bond or a structure the slab's atoms are marked (s) and the layer's (l), and z is from the slab's highest atom under the layer alone. Atoms count as bonded within 1.22 times the sum of their covalent radii plus 0.1 Å, and hollows of different stacking aren't told apart. Wavenumbers are with the slab held still, so by the reduced mass the stretch of a bond to one of its atoms is too low, by up to about half where that atom is much the lighter. The layer is held still too, so the stretch of a heavy atom's bond to one of its light atoms can be several times too low. The layer's copies are spectators, and whatever the equation names is added to them. Every structure has that same count, which stay whole on the slab but are arranged anew, and its energy is taken against the layer alone, as its own search arranged it, which needn't be the lowest way. What is added can squeeze the spectators into the rest of a small cell, which can cost more than on a wide face at this coverage. Only a metal atom that is added, bare or in a complex, may bond to spectators, and not if one of its ligands is their like. Any other bond to one counts as another species, and so as another step. Whether such a layer would form, or last at a process's temperature, isn't tested here. Each reactant and product is at its lowest found, in a cell of its own with the whole layer.", "the_layer_alone_in_rev-vdW-DF2": {"copies_by_their_bonds": {"C to 1 Rh (×3)": 3}}, "search": "The learned potential PET-MAD began 18 scans and 40 guesses with the bonds half made, tried tops in 64 further arrangements of the spectators, and refined the lowest. DFT tried 3 of its lowest paths, and a lower one may exist. Moves between sites, of the spectators too, are taken to be faster than the step.", "known_errors": ["Against 15 barriers of small molecules on Ru, Rh, Ir and NiAl, derived from measurements (three are those of functionals that match molecular beams, one of them RPBE), the mean absolute error was 0.41 eV (46% of the mean size) in rev-vdW-DF2, 0.50 (55%) in r²SCAN+rVV10, 0.35 (39%) in optB88-vdW and 0.16 (18%) in RPBE. On average rev-vdW-DF2 put the 7 from the gas 0.56 eV (77%) too low, the 5 splittings on the surface 0.29 eV (31%) too low and the 3 recombinations 0.28 eV (22%) too high. In rev-vdW-DF2, 29 differences between them of over 0.2 eV (0.87 on average) were 58% off, and 86% had the right sign. So rev-vdW-DF2 missed our pass mark (0.2 eV and 25%, with differences under 50% off and 85% right in sign). RPBE met it. Trends between faces are barely tested. No measured case had a halogen, a precursor or a large ligand, or was on Mo or a silicide.", "That check is of clean faces. Among spectators only two values were checked, water's binding among O on Ru and CO's barrier to burning among O on Rh (with 0.44 of a layer, against the measured 0.5), and the mean absolute error was 0.18 eV (20% of the mean size) in rev-vdW-DF2, 0.33 (37%) in r²SCAN+rVV10, 0.18 (21%) in optB88-vdW and 0.27 (30%) in RPBE. These are too few for a pass.", "A lower arrangement may exist. A fragment that is no step's reactant has seldom had such a start.", "Of 161 random states and tops on covered faces, a search twice as long from another seed found one lower by over 0.1 eV for 29 (18%), by 1.12 eV at most, and only a higher one for 25. It found one for 1 of the 2 that had none.", "In 14 random cases with no spin in the narrower cells, VASP's r²SCAN+rVV10 gave the saddles' heights over their two ends within 0.008 eV of this program's on average (1.0% of their mean size), and 0.04 eV at worst."], "outcome": "The top is a saddle that was converged on DFT's forces, with a negative curvature along its mode. DFT relaxations from its two sides gave the structures before and after it. Those could stop at 0.05 eV/Å, so either may be a shelf and no true minimum.", "top_above_the_reactants_eV": {"covered": {"rev-vdW-DF2": 0.71, "r²SCAN+rVV10": 0.67, "optB88-vdW": 0.76, "RPBE": 1.1, "range": "0.43 eV, 53% of their mean size (0.09 eV without RPBE)"}, "clean": {"rev-vdW-DF2": 0.92, "r²SCAN+rVV10": 0.97, "optB88-vdW": 0.95, "RPBE": 1.01}}, "top_above_the_free_molecule_eV": {"covered": {"rev-vdW-DF2": 0.37, "r²SCAN+rVV10": 0.25, "optB88-vdW": 0.38, "RPBE": 1.14, "range": "0.89 eV, 166% of their mean size (0.13 eV without RPBE)", "signs": "agree"}, "clean": {"rev-vdW-DF2": 0.41, "r²SCAN+rVV10": 0.32, "optB88-vdW": 0.44, "RPBE": 0.93}}, "top_above_the_products_eV": {"covered": {"rev-vdW-DF2": 0.82, "r²SCAN+rVV10": 0.98, "optB88-vdW": 0.8, "RPBE": 0.69, "range": "0.29 eV, 35% of their mean size (0.18 eV without RPBE)"}, "clean": {"rev-vdW-DF2": 0.95, "r²SCAN+rVV10": 1.14, "optB88-vdW": 0.94, "RPBE": 0.77}}, "reaction_energy_eV": {"covered": {"rev-vdW-DF2": -0.11, "r²SCAN+rVV10": -0.31, "optB88-vdW": -0.03, "RPBE": 0.41, "range": "0.72 eV, 335% of their mean size (0.28 eV without RPBE)", "signs": "differ, but only by RPBE's"}, "clean": {"rev-vdW-DF2": -0.03, "r²SCAN+rVV10": -0.17, "optB88-vdW": 0.01, "RPBE": 0.24}}, "rise_of_the_top_from_the_clean_face_eV": {"rev-vdW-DF2": -0.04, "r²SCAN+rVV10": -0.07, "optB88-vdW": -0.05, "RPBE": 0.22, "range": "0.29 eV, of values near zero (0.03 eV without RPBE)", "signs": "differ, but only by RPBE's"}, "rates": {"about": "By transition-state theory, at kT/h over the highest in free energy of the top and the two sides, with no tunnelling, diffusion or count of equivalent paths. Where two fragments meet, a constant is per site, and is to be multiplied by both coverages. The adsorbate's atoms vibrate harmonically on a rigid slab, with imaginary modes and those under 50 cm⁻¹ raised to that, which understates the entropy of what is loosely bound. They leave out the layer's own vibrations and the entropy of its arrangements.", "°C": [200, 300, 400], "forward": {"rev-vdW-DF2_zero_point_change_to_the_top_eV": -0.15, "rev-vdW-DF2_prefactor_over_the_top_at_300_°C_per_s": "2.3e+11", "log10_rate_constant_per_s": {"rev-vdW-DF2": [5.4, 6.5, 7.2], "r²SCAN+rVV10": [5.9, 6.8, 7.5], "optB88-vdW": [4.9, 6.0, 6.8], "RPBE": [1.2, 3.0, 4.2], "range": [4.7, 3.8, 3.3], "range_without_RPBE": [1.0, 0.8, 0.7]}}, "backward": {"rev-vdW-DF2_zero_point_change_to_the_top_eV": -0.07, "rev-vdW-DF2_prefactor_over_the_top_at_300_°C_per_s": "1.8e+13", "log10_rate_constant_per_s": {"rev-vdW-DF2": [5.1, 6.6, 7.7], "r²SCAN+rVV10": [3.5, 5.2, 6.5], "optB88-vdW": [5.4, 6.8, 7.8], "RPBE": [6.5, 7.7, 8.6], "range": [3.0, 2.5, 2.1], "range_without_RPBE": [1.9, 1.6, 1.3]}}, "from_the_gas": {"about": "Of an ideal gas that is trapped at every collision, and then either leaves or takes this step, on 15 sites a nm². It assumes a free way to where the path begins, which may be a ready hole in the layer, so the real chance may be orders of magnitude lower.", "collisions_per_site_and_s_at_10_Pa": [19000.0, 17000.0, 16000.0], "log10_chance_per_collision_if_the_way_in_is_free": {"rev-vdW-DF2": [-5.6, -5.1, -4.7], "r²SCAN+rVV10": [-4.4, -4.1, -3.8], "optB88-vdW": [-5.8, -5.2, -4.8], "RPBE": [-13.9, -11.9, -10.5], "range": [9.5, 7.8, 6.7], "range_without_RPBE": [1.4, 1.1, 1.0]}}}, "in_rev-vdW-DF2": {"apart": {"H2O*": "no bond to the slab", "H*": "H to 3 Rh", "OH*": "O to 2 Rh"}, "along_the_path": {"before": {"eV_against_the_top_on_the_structures_mesh": -0.66, "parting_O1–H3_Å": 0.98, "bonded": "no bond to the slab"}, "top": {"eV_against_the_top_on_the_structures_mesh": 0.0, "parting_O1–H3_Å": 1.56, "bonded": "O to 1 Rh; H to 1 Rh"}, "after": {"eV_against_the_top_on_the_structures_mesh": -0.65, "parting_O1–H3_Å": 3.13, "bonded": "O to 1 Rh; H to 3 Rh"}}, "at_the_top": {"bonds_to_the_slab_Å": {"O1–Rh(s)": [2.1], "H3–Rh(s)": [1.67]}, "own_bonds_Å": {"O1–H2": 0.98}, "bader_charge_e": -0.33, "bader_charges_e": {"O1": -0.98, "H2": 0.51, "H3": 0.14}, "work_function_eV": {"the_layer_alone": 4.13, "with_it": 4.31}, "wavenumbers_cm-1": "449i 119 242 306 404 661 770 1119 3589", "to_the_nearest_spectators_Å": ["O1–H(l) 2.37", "H3–H(l) 2.46", "O1–H(l) 2.50"], "structure_Å": "O1 0.00 0.00 1.95; H2 -0.83 -0.46 2.20; H3 -0.68 1.18 1.19; Rh(s) 0.20 -0.32 -0.12; Rh(s) -1.14 2.02 -0.17; H(l) 1.16 -2.02 2.37; H(l) 1.03 2.69 2.12; H(l) 2.42 -0.42 2.42"}}, "notes": ["H2O* is bound differently on the clean face (O to 1 Rh), so the two faces' values are of unlike states."], "run_times": ["a search for a fragment's layers with the learned potential PET-MAD (136 atoms): 3,012 s on 16 vCPUs (AMD EPYC).", "anneals by molecular dynamics, and relaxations with a learned potential, and not DFT (88 atoms): 107 s on one shared H100.", "relaxations with a learned potential, and not DFT (88 atoms): 1 s on one shared H100.", "rev-vdW-DF2 relaxation of a slab in our DFT code, 5 runs (88 atoms): 83 to 105 s each on 16 vCPUs (AMD EPYC, Intel Xeon).", "rev-vdW-DF2 single point on a slab in our DFT code, with a search for lower electronic states, 4 runs (88 to 91 atoms): 24 to 816 s each on 16 vCPUs (AMD EPYC, Intel Xeon).", "a search for a fragment's poses with the learned potential PET-MAD (67 atoms): 63 s on 16 vCPUs (AMD EPYC).", "a search for a step's saddles with the learned potential PET-MAD, 2 runs (67 to 91 atoms): 324 to 843 s each on 16 vCPUs (AMD EPYC).", "a search for a fragment's poses among spectators with the learned potential PET-MAD (91 atoms): 341 s on 16 vCPUs (AMD EPYC).", "rev-vdW-DF2 search for a saddle and its ends in our DFT code, with the learned potential PET-MAD choosing the steps (91 atoms): 661 s on 16 vCPUs (AMD EPYC).", "r²SCAN+rVV10 single point on a slab in our DFT code, with a search for lower electronic states, 2 runs (88 to 91 atoms): 127 to 146 s each on 16 vCPUs (AMD EPYC).", "optB88-vdW single point on a slab in our DFT code, with a search for lower electronic states, 2 runs (88 to 91 atoms): 70 to 74 s each on 16 vCPUs (AMD EPYC).", "RPBE single point on a slab in our DFT code, with a search for lower electronic states, 2 runs (88 to 91 atoms): 41 to 46 s each on 16 vCPUs (AMD EPYC).", "rev-vdW-DF2 force constants of an adsorbate by finite differences in our DFT code (91 atoms): 242 s on 16 vCPUs (AMD EPYC)."]}